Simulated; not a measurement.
{"formula": "Cs3PrEr2Te6", "space_group": "C2/m", "property": "Bader charges", "method": {"name": "r²SCAN+rVV10, with Bader's analysis of the density", "program": "our DFT code", "known_error": "In our tests on ten compounds of lanthanides with 4f in the core, our DFT code's charge on the lanthanide was 0.03 to 0.08 e higher than VASP's, and no other element's differed by more."}, "notes": ["A Bader charge is not an oxidation state: in a salt it's usually smaller, and in an alloy it also counts how the atoms share the space.", "Our own script averages the atoms' charges, and gives any maximum of the density on a bond between two like atoms of a non-metal or metalloid to those atoms.", "The values leave out spin–orbit coupling.", "The remaining notes are on the crystal's structure and ground state.", "Pr and Er are calculated as trivalent, with their 4f electrons held in the core, so those moments and levels are left out. Their PAW files are pslibrary's, regenerated with an added f projector that was set by agreement with VASP.", "The gap in r²SCAN+rVV10 is typically 20 to 30% too narrow, by our tests.", "With spin–orbit coupling a gap in r²SCAN+rVV10 is usually too narrow, so it needn't be nearer the real one than the gap without.", "The ground state's values with spin–orbit coupling are our DFT code's without it, plus the changes that VASP finds in r²SCAN, since our DFT code can't add it with our PAW files that hold 4f electrons in the core."], "caution": "The crystal's structure or ground state is in some doubt; see the notes after the results.", "values": {"mean_charges_e": {"Cs": 0.75, "Pr": 1.79, "Er": 1.81, "Te": -1.28}, "mean_basin_volumes_Å3": {"Cs": 39.9, "Pr": 22.3, "Er": 17.3, "Te": 49.1}}, "structure": {"cell": {"a": 7.839, "b": 13.576, "c": 9.238, "beta": 106.44}, "sites": [["Cs", "2a", 0, 0, 0], ["Cs", "4g", 0, 0.3377, 0], ["Pr", "2d", 0, 0.5, 0.5], ["Er", "4h", 0, 0.1671, 0.5], ["Te", "4i", 0.2186, 0, 0.691], ["Te", "8j", 0.2369, 0.3275, 0.6931]], "relaxed_in": "r²SCAN+rVV10", "starting_structure": "a calculated one from the Alexandria database"}, "ground_state": {"method": "r²SCAN+rVV10", "program": "our DFT code", "energy_above_hull_meV_per_atom": 4, "magnetic_order_without_4f_moments": "none"}, "notes_on_the_results": {"notes": ["The remaining notes are on the crystal's structure and ground state.", "The ground state's band edges weren't searched for again with spin–orbit coupling, so its gap with that may be too wide."]}, "run_times": {"this_property": ["Our DFT code, r²SCAN+rVV10 single point with Bader charges (12 atoms, 100 k-points): 25 s on 16 vCPUs (Intel Xeon)."]}}